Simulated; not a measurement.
{"formula": "Ba4PuNb3O12", "space_group": "Im-3m", "property": "relaxed structure and formation energy", "method": {"name": "r²SCAN", "program": "dft", "known_error": "On compounds of Pa to Cm in our tests, with or without rVV10, it missed over 50 measured formation enthalpies by 0.07 to 0.08 eV per atom and 147 volumes by 2.2% on average."}, "notes": ["A learned potential took the relaxation's first steps, and DFT finished it. No distortion of lower symmetry was looked for, except any that an order of spins or orbitals brings, so the crystal may be unstable against one.", "The values with spin–orbit coupling rest on a further run, with no atom moved and the spins started along c. All the others leave it out. With Pa to Cm we haven't tested the coupling's effect on the formation energy against measurement, and it can differ much between functionals and between programs.", "The hull is built from a list of measured and predicted phases of these elements, in the same method. Most of those were relaxed by a learned potential and then loosely by DFT, which in a few left the potential's cell as it was.", "In our tests the cohesive energies of 22 transition metals missed by 0.4 eV per atom on average, and a compound carries its elements' errors in proportion.", "In our tests the cohesive energies of Th to Cm missed by up to 1 eV per atom.", "The density takes Pu's mass number as 244.", "The states at the Fermi level are averaged over about 0.1 eV.", "A label such as O1 counts that element's sites, in the structure's order.", "The formation energy is relative to bcc Ba, distorted δ-Pu (not its usual form, antiferromagnetic in r²SCAN, unlike the real metal), bcc Nb and O₂ molecules.", "Our list of phases has no other structure of this formula, so none was compared.", "A partly filled 5f shell has several states in r²SCAN, and a calculation can end in one that is up to 0.1 eV per atom above the lowest, with another gap and another ranking of the magnetic orders.", "The moments on plutonium are the spins alone, without the orbital moment, which opposes the spin and is usually as large or larger. The real moments on plutonium, and their order, may be quite different, or they may vanish. With five 5f electrons plutonium's real moment is about 1 μB at most, and with six it is zero, so a larger spin here doesn't mean a larger real moment.", "Plutonium has no stable isotope, so this crystal is radioactive.", "r²SCAN puts the filled 5f levels of plutonium too high and the empty ones too low, which can close a gap, and then makes its magnetic order unreliable.", "Without a U, r²SCAN can turn an insulating oxide or halide with moments into a metal.", "r²SCAN can give a metal moments that are too large, or that the real one lacks, and can choose the wrong order."], "caution": "Some of these results are doubtful; see the notes after them.", "values": {"formation_energy_eV_per_atom": -3.14, "energy_above_hull_meV_per_atom": 43, "cohesive_energy_eV_per_atom": 6.38, "band_gap_eV": 0.0, "states_at_fermi_level_per_eV_per_atom": 0.26, "unenhanced_sommerfeld_coefficient_mJ_per_K2_per_mol_of_atoms": 0.61, "density_g_per_cm3": 7.08, "volume_Å3_per_atom": 14.81, "magnetic_order": "ferromagnetic", "kind_of_order_is_decided_in_this_method": false, "net_moment_μB_per_formula_unit": 6.89, "formation_energy_with_spin_orbit_eV_per_atom": -3.141, "band_gap_with_spin_orbit_eV": 0.0, "states_at_fermi_level_with_spin_orbit_per_eV_per_atom": 0.29, "dimensions_of_bonding": 3, "is_polar": false, "nearest_neighbours_Å": {"Nb–O": 1.96, "Pu–O": 2.24, "Ba–O": 2.97}, "neighbours": {"Ba": "12 O at 2.97 Å [BaO₁₂ cuboctahedron]", "Pu": "6 O at 2.24 Å [PuO₆ octahedron]", "Nb": "6 O (2 at 1.96 and 4 at 2.10 Å) [NbO₆ octahedron]", "O1": "2 Nb at 2.10 Å (180° apart) and 4 Ba at 2.97 Å", "O2": "1 Nb at 1.96 Å, 1 Pu at 2.24 Å and 4 Ba at 2.97 Å"}, "shortest_distances_of_other_pairs_Å": {"Ba–Pu": 3.64, "Ba–Nb": 3.64}, "lowest_mixture_of_other_formulas": [{"formula": "BaNbO3", "space_group": "Pm-3m", "share_of_atoms": 0.5, "formation_energy_eV_per_atom": -3.116, "structure_is_from": "the Materials Project"}, {"formula": "Ba2PuNbO6", "space_group": "C2/m", "share_of_atoms": 0.5, "formation_energy_eV_per_atom": -3.249, "structure_is_from": "our own calculations"}], "energy_above_that_mixture_meV_per_atom": 43}, "structure": {"cell": {"a": 8.399}, "sites": [["Ba", "8c", 0.25, 0.25, 0.25], ["Pu", "2a", 0, 0, 0], ["Nb", "6b", 0, 0.5, 0.5], ["O", "12d", 0.25, 0, 0.5], ["O", "12e", 0.2661, 0, 0]], "relaxed_in": "r²SCAN", "before_relaxation": {"source": "a calculated one from the Alexandria database", "space_group": "Im-3m", "cell": {"a": 8.462}, "sites": [["Ba", "8c", 0.25, 0.25, 0.25], ["Pu", "2a", 0, 0, 0], ["Nb", "6b", 0, 0.5, 0.5], ["O", "12d", 0.25, 0, 0.5], ["O", "12e", 0.2617, 0, 0]]}}, "notes_on_the_results": {"notes": ["Opposed spins lay about as low or lower in the rougher runs, and that order may not have been relaxed in the structure by which parallel spins then gained, so the kind of order isn't decided.", "Through its 12 O, Ba shares faces with 6 Ba, 2 Pu and 6 Nb, and corners with 12 Ba. Through its 6 O, Pu shares faces with 8 Ba, and corners with 6 Nb. Through its 6 O, Nb shares faces with 8 Ba, and corners with 2 Pu and 4 Nb (Nb–O–Nb 180°).", "A distortion to a lower symmetry strains the crystal by up to 0.7% and shifts atoms by up to 0.02 Å, which is averaged out in the structure that is given. Before that averaging, 2/3 of Nb has 6 O (2 at 1.96 and 4 at 2.11 Å) and 1/3 has 6 O (2 at 1.97 and 4 at 2.07 Å); Pu has 6 O (4 at 2.23 and 2 at 2.25 Å)."]}, "run_times": {"relaxation_and_ground_state": ["The learned potential PET-OMat, first guess at the structure, which DFT may not use (20 atoms): 7 s on 4 vCPUs (AMD EPYC).", "r²SCAN single point, 4 runs (20 atoms, spin-polarised): from 43 s (32 k-points) to 52 s (108 k-points, light settings) on 4 vCPUs (Intel Xeon), summing to 3.3 min.", "r²SCAN single point, 14 runs (spin-polarised): from 12 s (20 atoms, 5×5×5 k-mesh, light settings) to 5.0 min (40 atoms, 256 k-points) on 16 vCPUs, summing to 14 min.", "r²SCAN relaxation, 6 runs (spin-polarised): from 22 s (20 atoms, 5×5×5 k-mesh, 2 steps) to 11 min (40 atoms, 5×5×5 k-mesh, 8 steps) on 16 vCPUs, summing to 27 min.", "r²SCAN single point with band energies, 3 runs (20 atoms, 7×7×7 k-mesh, spin-polarised): from 22 s (bands at 11 k-points) to 1.8 min (bands at 94 k-points) on 16 vCPUs, summing to 3.1 min.", "r²SCAN single point with density of states (20 atoms, 4×4×4 k-mesh, 8×8×8 k-mesh for the density of states, spin-polarised): 49 s on 16 vCPUs (Intel Xeon).", "r²SCAN+SOC single point with density of states (20 atoms, 4×4×4 k-mesh, 8×8×8 k-mesh for the density of states): 5.0 min on 16 vCPUs (Intel Xeon).", "Together these used 14 vCPU-hours."]}}